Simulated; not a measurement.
{"formula": "Tl2Ag2TiSe4", "space_group": "C222", "property": "relaxed structure and formation energy", "method": {"name": "r²SCAN+rVV10", "program": "our DFT code"}, "notes": ["A learned potential took the relaxation's first steps, and DFT finished it. No distortion of lower symmetry was looked for, except any that an order of spins or orbitals brings, so the crystal may be unstable against one.", "The values with spin–orbit coupling rest on a further run, with no atom moved. All the others leave it out. In our tests on six compounds, our DFT code and VASP differed by 0.01 eV per atom on average in the coupling's effect on the formation energy.", "The hull is built from a list of measured and predicted phases of these elements, in the same method. Most of those were relaxed by a learned potential and then loosely by DFT, which in a few left the potential's cell as it was.", "In our tests the cohesive energies of 22 transition metals missed by 0.4 eV per atom on average, and a compound carries its elements' errors in proportion.", "Without spin–orbit coupling, which lowers free atoms of Tl, Pb, Bi and Po, the cohesive energy is too high.", "A label such as Ag1 counts that element's sites, in the structure's order.", "The formation energy is relative to hcp Tl, fcc Ag, ω-Ti (lower in r²SCAN+rVV10 than its usual form) and trigonal Se.", "Our list of phases has no other structure of this formula, so none was compared.", "r²SCAN+rVV10 puts Cu's and Ag's filled d levels too high, so such a compound's gap is typically 0.6 to 1.1 eV too narrow, and can close.", "With spin–orbit coupling a gap in r²SCAN+rVV10 is usually too narrow, so it needn't be nearer the real one than the gap without."], "structure": {"cell": {"a": 6.028, "b": 13.364, "c": 6.006}, "sites": [["Tl", "4k", 0.25, 0.25, 0.2466], ["Ag", "2a", 0, 0, 0], ["Ag", "2c", 0.5, 0, 0.5], ["Ti", "2b", 0, 0.5, 0], ["Se", "8l", 0.2233, 0.3868, 0.7774]], "relaxed_in": "r²SCAN+rVV10", "before_relaxation": {"source": "a guess, made by putting other elements into another crystal's structure, and relaxing or resizing it with learned potentials", "space_group": "C222", "cell": {"a": 6.1, "b": 13.5, "c": 6.088}, "sites": [["Tl", "4k", 0.25, 0.25, 0.2379], ["Ag", "2a", 0, 0, 0], ["Ag", "2c", 0.5, 0, 0.5], ["Ti", "2b", 0, 0.5, 0], ["Se", "8l", 0.2198, 0.3875, 0.7806]]}}, "values": {"formation_energy_eV_per_atom": -0.648, "energy_above_hull_meV_per_atom": 0, "cohesive_energy_eV_per_atom": 3.62, "band_gap_eV": 1.44, "gap_is_direct": false, "least_direct_gap_eV": 1.81, "density_g_per_cm3": 6.78, "volume_Å3_per_atom": 26.88, "magnetic_order": "none", "formation_energy_with_spin_orbit_eV_per_atom": -0.613, "band_gap_with_spin_orbit_eV": 1.29, "least_direct_gap_with_spin_orbit_eV": 1.67, "dimensions_of_bonding": 3, "is_polar": false, "nearest_neighbours_Å": {"Ti–Se": 2.43, "Ag–Se": 2.62, "Tl–Se": 3.36}, "neighbours": {"Tl": "8 Se at 3.36 to 3.68 Å [TlSe₈ cube]", "Ag1": "4 Se at 2.62 Å and 2 Ti at 3.01 Å [AgSe₄ tetrahedron, angles 101 to 119°]", "Ag2": "4 Se at 2.62 Å and 2 Ti at 3.00 Å [AgSe₄ tetrahedron, angles 101 to 118°]", "Ti": "4 Se at 2.43 Å and 4 Ag (2 at 3.00 and 2 at 3.01 Å) [TiSe₄ tetrahedron, angles 103 to 113°]", "Se": "1 Ti at 2.43 Å, 2 Ag at 2.62 Å and 4 Tl at 3.36 to 3.68 Å"}, "shortest_distances_of_other_pairs_Å": {"Tl–Ag": 3.95, "Tl–Ti": 3.95}, "lowest_mixture_of_other_formulas": [{"formula": "TlAg3Se2", "space_group": "Pbcn", "share_of_atoms": 0.444, "formation_energy_eV_per_atom": -0.214, "structure_is_by_analogy": true}, {"formula": "Tl4TiSe4", "space_group": "P2_1/c", "share_of_atoms": 0.333, "formation_energy_eV_per_atom": -0.757, "structure_is_from": "the Materials Project"}, {"formula": "TiSe2", "space_group": "P-3m1", "share_of_atoms": 0.222, "formation_energy_eV_per_atom": -1.304, "structure_is_from": "the Materials Project"}], "energy_above_that_mixture_meV_per_atom": -11}, "notes_on_the_results": {"notes": ["Through its 8 Se, Tl shares faces with 4 Tl, edges with 4 Tl, 4 Ag and 2 Ti, and corners with 8 Ag and 4 Ti. Through its 4 Se, each Ag shares edges with 4 Tl and 2 Ti, and corners with 8 Tl and 4 Ag (Ag–Se–Ag 109°). Through its 4 Se, Ti shares edges with 4 Tl and 4 Ag, and corners with 8 Tl.", "The relaxed crystal is itself among the listed phases, one built by analogy with a form of Cs₂Ag₂TiSe₄.", "No moments survive from a start with parallel spins.", "The band gap is indirect, from a point near k = (0.5, 0, 0.5) to the zone-boundary point k = (0, 1, 0). The least direct gap lies at the zone-boundary point k = (0, 0, 0.5). Here k is in the reciprocal axes of the conventional cell."], "on_the_method": {"known_error": "On compounds with a large volume per atom in our tests, it missed measured formation enthalpies by 0.06 eV per atom and volumes by 1.7% on average. Its competing phases and elements may have used any of our builds. Put on one zero, their energies agreed within 0.13 meV per atom in nine of ten, but about one magnetic run in fifty ended in another state."}}, "run_times": {"relaxation_and_ground_state": ["The learned potential PET-MAD, first guess at the structure, which DFT may not use (9 atoms): 14 s on 4 vCPUs (AMD EPYC).", "Our DFT code, r²SCAN+rVV10 single point, 2 runs (9 atoms, 36 k-points): 14 s (spin-polarised) and 16 s on 4 vCPUs.", "Our DFT code, r²SCAN+rVV10 relaxation (9 atoms, 36 k-points, 7 steps): 31 s on 4 vCPUs (Intel Xeon).", "Our DFT code, r²SCAN+rVV10 relaxation (9 atoms, 144 k-points, 2 steps): 15 s on 16 vCPUs (Intel Xeon).", "Our DFT code, r²SCAN+rVV10 single point with band energies, 4 runs (9 atoms, 36 k-points): from 18 s (bands at 10 k-points) to 49 s (bands at 63 k-points) on 4 vCPUs (Intel Xeon), summing to 2.2 min.", "Our DFT code, r²SCAN+rVV10+SOC single point with band energies, 2 runs (9 atoms, 36 k-points): 20 s (with a search for the band edges over many further k-points) and 39 s (bands at 10 k-points) on 16 vCPUs (Intel Xeon).", "Together these used 33 vCPU-minutes."]}}